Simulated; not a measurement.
{"formula": "KZnSeF", "space_group": "P6_3mc", "property": "spin–orbit splittings at the band edges", "method": {"name": "r²SCAN with spin–orbit coupling", "program": "dft", "known_error": "In our tests on 11 semiconductors with no atom heavier than tellurium, r²SCAN's split-off energies were typically 5% under the measured ones (in Carrier and Wei, arXiv:cond-mat/0403409), while its gaps are usually too narrow, and its spin splittings have had only one test against measurement (Sakano et al., arXiv:1205.3005)."}, "notes": ["The bands, and so the gap, were made self-consistent with spin–orbit coupling, with no atom moved.", "The remaining notes are on the crystal's structure and ground state.", "The gap in r²SCAN is typically 20 to 30% too narrow, by our tests."], "structure": {"cell": {"a": 4.067, "c": 12.429}, "sites": [["K", "2b", "1/3", "2/3", 0], ["Zn", "2a", 0, 0, 0.2383], ["Se", "2b", "1/3", "2/3", 0.2969], ["F", "2a", 0, 0, 0.0809]], "relaxed_in": "r²SCAN", "starting_structure": "a calculated one from the Alexandria database"}, "values": {"r²SCAN_gap_without_the_coupling_eV": 2.57, "r²SCAN_gap_with_the_coupling_eV": 2.46, "valence_top_at": "Γ", "conduction_bottom_at": "Γ", "valence_spin_splitting_meV": 0, "valence_spin_splitting_coefficient_α_eV_Å": "under 0.05", "conduction_spin_splitting_meV": 0, "conduction_spin_splitting_coefficient_α_eV_Å": 0.12}, "ground_state": {"method": "r²SCAN", "program": "dft", "energy_above_hull_meV_per_atom": 1, "magnetic_order": "none"}, "notes_on_the_results": {"notes": ["Without the coupling, neither edge is a threefold level that lies clear of the other bands, so no split-off energy is given.", "Spins at the valence edge: the band's two branches lie within 1 meV of each other. Near Γ they have no splitting that is linear in k, or one with a coefficient under 0.05 eV Å.", "Spins at the conduction edge: the band's two branches lie within 1 meV of each other. Near Γ they part by 2αk, with a linear coefficient α of 0.12 eV Å across [0 0 1] and next to nothing along it. The spins circle round the point at right angles to k, in Rashba's pattern. Their component along any one axis makes up at most 50% of their squared length, with each direction of k weighted by its splitting squared. Rashba's pattern makes up 100% of the spins' squared length, with the same weights."]}, "run_times": {"this_property": ["r²SCAN+SOC single point with band energies (8 atoms, 72 k-points, with a search for the band edges over many further k-points): 9 s on 16 vCPUs (AMD EPYC)."]}}